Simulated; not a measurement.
{"formula": "Cs6BaF8", "space_group": "Fm-3m", "property": "spin–orbit splittings at the band edges", "method": {"name": "r²SCAN with spin–orbit coupling", "program": "dft", "known_error": "In our tests on 11 semiconductors with no atom heavier than tellurium, r²SCAN's split-off energies were typically 5% under the measured ones (in Carrier and Wei, arXiv:cond-mat/0403409), while its gaps are usually too narrow, and its spin splittings have had only one test against measurement (Sakano et al., arXiv:1205.3005)."}, "notes": ["The bands, and so the gap, were made self-consistent with spin–orbit coupling, with no atom moved.", "The crystal has an inversion, which with time reversal keeps every level twofold, so no band's spins are split.", "The remaining notes are on the crystal's structure and ground state.", "The gap of a halide in r²SCAN is typically 25 to 35% too narrow, by our tests."], "caution": "Some of these results are doubtful; see the notes after them.", "structure": {"cell": {"a": 12.011}, "sites": [["Cs", "24d", 0, 0.25, 0.25], ["Ba", "4a", 0, 0, 0], ["F", "8c", 0.25, 0.25, 0.25], ["F", "24e", 0.2144, 0, 0]], "relaxed_in": "r²SCAN", "starting_structure": "a calculated one from the Alexandria database"}, "values": {"r²SCAN_gap_without_the_coupling_eV": 5.97, "r²SCAN_gap_with_the_coupling_eV": 5.94, "valence_top_at": "Γ", "conduction_bottom_at": "Γ", "valence_spin_splitting_meV": 0, "valence_spin_splitting_coefficient_α_eV_Å": 0, "conduction_spin_splitting_meV": 0, "conduction_spin_splitting_coefficient_α_eV_Å": 0}, "ground_state": {"method": "r²SCAN", "program": "dft", "energy_above_hull_meV_per_atom": 34, "magnetic_order": "none"}, "notes_on_the_results": {"notes": ["Without the coupling, the valence edge at Γ is a threefold level. With it, the second pair of levels there lies 24 meV lower than the first, and the third 24 meV lower. The closest fit to one threefold level has a split-off energy of 24 meV, with the reverse of the coupling's sign in p orbitals. That doesn't count as a value, since without the coupling another level lies only 194 meV beyond it, and may be among those pairs.", "Without the coupling, the conduction edge isn't a threefold level that lies clear of the other bands, so it gets no split-off energy."]}, "run_times": {"this_property": ["r²SCAN+SOC single point with band energies (15 atoms, 3×3×3 k-mesh, with a search for the band edges over many further k-points): 18 s on 16 vCPUs (Intel Xeon)."]}}